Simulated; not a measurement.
{"formula": "KCd4Sb3", "space_group": "R-3m", "property": "electric field gradients and quadrupole couplings", "method": {"name": "r²SCAN+rVV10", "program": "dft", "known_error": "In our tests on 74 crystals, 83 quadrupole couplings of various elements lay typically 10% from the measured ones, and within 25% four times in five, though small ones can be far off."}, "notes": ["The gradients are for atoms at rest. Vzz is the tensor's principal value of largest size. A coupling is the size of eQVzz/h, for the isotope's tabulated quadrupole moment Q (Stone, IAEA, INDC(NDS)-0833, 2021). A site's number counts its element's sites in the structure's order.", "Spin–orbit coupling is left out, which can move the gradients at and beside Sb. In our tests it moved some heavy elements' by next to nothing, and Bi's in Bi₂Se₃ by over half."], "caution": "Some of these results are doubtful; see the notes after them.", "structure": {"cell": {"a": 4.744, "c": 37.484}, "sites": [["K", "3a", 0, 0, 0], ["Cd", "6c", 0, 0, 0.1987], ["Cd", "6c", 0, 0, 0.412], ["Sb", "3b", 0, 0, 0.5], ["Sb", "6c", 0, 0, 0.2736]], "relaxed_in": "r²SCAN+rVV10", "starting_structure": "a guess, made by putting other elements into another crystal's structure, and relaxing or resizing it with learned potentials"}, "values": {"sites": {"K": {"Vzz_1e21_V_per_m2": -0.43, "asymmetry": 0.0, "isotope": "39K", "quadrupole_coupling_size_MHz": 0.622, "highest_NQR_line_MHz": 0.311}, "Cd1": {"Vzz_1e21_V_per_m2": -7.04, "asymmetry": 0.0}, "Cd2": {"Vzz_1e21_V_per_m2": 13.5, "asymmetry": 0.0}, "Sb1": {"Vzz_1e21_V_per_m2": -8.12, "asymmetry": 0.0, "Vzz_axis": "along c (towards a neighbouring Cd)", "isotope": "121Sb", "quadrupole_coupling_size_MHz": 107, "highest_NQR_line_MHz": 32.0}, "Sb2": {"Vzz_1e21_V_per_m2": 3.5, "asymmetry": 0.0, "Vzz_axis": "along c (towards a neighbouring Cd)", "isotope": "121Sb", "quadrupole_coupling_size_MHz": 45.9, "highest_NQR_line_MHz": 13.8}}}, "ground_state": {"method": "r²SCAN+rVV10", "program": "dft", "energy_above_hull_meV_per_atom": 0, "magnetic_order": "none"}, "notes_on_the_results": {"notes": ["By Löwdin's projections, Sb1's p orbital along the axis of Vzz holds 1.62 electrons, and the two across it 1.53 each on average; Sb2's p orbital along the axis of Vzz holds 1.49 electrons, and the two across it 1.53 each on average. These counts move charge from anions to cations, so they compare only between sites with like neighbours, and to about 0.03 electron. In our tests an imbalance of under 0.2 electron followed the gradient poorly.", "At K, Cd1 and Cd2, a coarser mesh of k-points may change the gradient by up to a quarter, or by 0.04 × 10²¹ V/m² where it is small.", "The remaining notes are on the crystal's structure and ground state.", "The ground state's bands, in r²SCAN+rVV10, touch or overlap only slightly, and that functional can close a real gap."]}, "run_times": {"this_property": ["r²SCAN+rVV10 single point with electric field gradients, 2 runs (8 atoms): 13 s (784 k-points) and 23 s (2,000 k-points) on 16 vCPUs (Intel Xeon).", "r²SCAN+rVV10 single point (8 atoms, 432 k-points): 51 s on 4 vCPUs (Intel Xeon).", "Together these used 13 vCPU-minutes."]}}